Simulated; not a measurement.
{"formula": "ScNiRuIn", "space_group": "Pmmm", "property": "relaxed structure and formation energy", "method": {"name": "r²SCAN", "program": "dft", "known_error": "On alloys and other crystals with few anions or none in our tests, it missed measured formation enthalpies by 0.05 eV per atom and volumes by 1.5% on average. Its competing phases and elements may have used one too. Put on one zero, their energies agreed within 0.13 meV per atom in nine of ten, but about one magnetic run in fifty ended in another state."}, "notes": ["A learned potential took the relaxation's first steps, and DFT finished it. No distortion of lower symmetry was looked for, except any that an order of spins or orbitals brings, so the crystal may be unstable against one.", "The hull is built from a list of measured and predicted phases of these elements, in the same method. Most of those were relaxed by a learned potential and then loosely by DFT, which in a few left the potential's cell as it was.", "In our tests the cohesive energies of 22 transition metals missed by 0.4 eV per atom on average, and a compound carries its elements' errors in proportion.", "The states at the Fermi level are averaged over about 0.1 eV.", "Our list of phases has no other structure of this formula, so none was compared."], "values": {"formation_energy_eV_per_atom": -0.448, "energy_above_hull_meV_per_atom": 0, "cohesive_energy_eV_per_atom": 4.79, "band_gap_eV": 0.0, "states_at_fermi_level_per_eV_per_atom": 0.19, "unenhanced_sommerfeld_coefficient_mJ_per_K2_per_mol_of_atoms": 0.44, "density_g_per_cm3": 8.47, "volume_Å3_per_atom": 15.67, "magnetic_order": "none", "dimensions_of_bonding": 3, "is_polar": false, "nearest_neighbours_Å": {"Ni–In": 2.7, "Sc–Ru": 2.7}, "neighbours": {"Sc": "4 Ru at 2.70 Å, 4 Ni at 2.77 Å, 4 In at 3.07 Å and 2 Sc at 3.34 Å", "Ni": "4 In at 2.70 Å, 4 Sc at 2.77 Å and 4 Ru at 3.07 Å", "Ru": "4 Sc at 2.70 Å, 4 In at 2.77 Å and 4 Ni at 3.07 Å", "In": "4 Ni at 2.70 Å, 4 Ru at 2.77 Å and 4 Sc at 3.07 Å"}, "shortest_distances_of_other_pairs_Å": {"Ni–Ni": 3.34, "Ru–Ru": 3.34, "In–In": 3.34}, "lowest_mixture_of_other_formulas": [{"formula": "ScNi4In", "space_group": "F-43m", "share_of_atoms": 0.375, "formation_energy_eV_per_atom": -0.4, "structure_is_from": "the Materials Project"}, {"formula": "Sc3Ru2In", "space_group": "P4/mmm", "share_of_atoms": 0.26, "formation_energy_eV_per_atom": -0.643, "structure_is_from": "OQMD"}, {"formula": "RuIn3", "space_group": "P4_2/mnm", "share_of_atoms": 0.192, "formation_energy_eV_per_atom": -0.243, "structure_is_from": "the Materials Project"}, {"formula": "ScRu2", "space_group": "P6_3/mmc", "share_of_atoms": 0.173, "formation_energy_eV_per_atom": -0.404, "structure_is_from": "the Materials Project"}], "energy_above_that_mixture_meV_per_atom": -14}, "structure": {"cell": {"a": 3.336, "b": 4.247, "c": 4.424}, "sites": [["Sc", "1a", 0, 0, 0], ["Ni", "1d", 0.5, 0, 0.5], ["Ru", "1f", 0.5, 0.5, 0], ["In", "1g", 0, 0.5, 0.5]], "relaxed_in": "r²SCAN", "before_relaxation": {"source": "a calculated one from the Alexandria database", "space_group": "Pmmm", "cell": {"a": 3.373, "b": 4.283, "c": 4.457}, "sites": [["Sc", "1a", 0, 0, 0], ["Ni", "1d", 0.5, 0, 0.5], ["Ru", "1f", 0.5, 0.5, 0], ["In", "1g", 0, 0.5, 0.5]]}}, "notes_on_the_results": {"notes": ["The formation energy is relative to hcp Sc (ferromagnetic in r²SCAN, unlike the real metal; the moments lower it by about 40 meV per atom), ferromagnetic fcc Ni, hcp Ru and tetragonal In.", "No lower state came from starting with parallel spins.", "Its electrons could fill whole bands, but these overlap the next by at least 0.77 eV."]}, "run_times": {"relaxation_and_ground_state": ["The learned potential PET-OMat, first guess at the structure, which DFT may not use (4 atoms): 12 s on 4 vCPUs (Intel Xeon).", "r²SCAN single point, 4 runs (4 atoms): from 6 s (504 k-points, light settings) to 10 s (504 k-points, spin-polarised, light settings) on 4 vCPUs (AMD EPYC), summing to 34 s.", "r²SCAN relaxation (4 atoms, 576 k-points, 5 steps): 28 s on 4 vCPUs (AMD EPYC).", "r²SCAN relaxation (4 atoms, 3,388 k-points, 4 steps): 16 s on 16 vCPUs (AMD EPYC).", "r²SCAN single point with band energies (4 atoms, 756 k-points, bands at 518 k-points): 20 s on 4 vCPUs (AMD EPYC).", "Together these used 11 vCPU-minutes."]}}